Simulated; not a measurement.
{"material": "amorphous B₀.₈Y₀.₂O₁.₅ on 4H-SiC", "family": "amorphous insulators on GaN and silicon carbide", "design": {"channel": "4H-SiC", "host": "B", "guest": "Y", "share": 0.2, "nitrogen": 0}, "what": "band alignment of amorphous B₀.₈Y₀.₂O₁.₅ on 4H-SiC(0001)", "method": "The line-up is the mean of 10 stacks in r²SCAN, and the insulator's edges are the median of 6 vibrating cells in dielectric-dependent PBE0. All were quenched with the learned potential PET-MAD. The channel's edges are HSE06's, with spin–orbit coupling. The code is our DFT code, but for the channel's lattice and spin–orbit shift and the permittivity, which are VASP's. The interfaces are abrupt, with no interlayer. A stack has a gap if r²SCAN gives it over 0.3 eV at its one k-point. The others are averaged in, and the barriers are unsound if they are the majority. The optical permittivity is from r²SCAN in VASP.", "check_against_measurements": {"summary": "Barriers for holes were compared with 18 photoemission values from three groups, mostly of simple oxides on GaN. A change of insulator within one group's values was 0.63 eV off, against 1.03 eV for predicting no change, but among the metal oxides alone it was hardly better than predicting no change. Barriers for electrons failed the same check (1.6 eV off, no better than no change), and oxynitrides, the interface's own dipole and the other properties are unchecked.", "properties": {"barrier for holes": {"bar": "missed, with an error in a change of 0.63 eV, where 0.5 was allowed and predicting no change gives 1.03", "least_change_taken_as_resolved": "0.65 eV"}}, "failed": {"barrier for electrons": "an error in a change of 1.63 eV, against a bar of 0.50 and 1.60 for predicting no change"}}, "known_limit": "Against 12 measured cases on GaN and SiC, ten of this method's conduction edges were within about 0.8 eV, as often high as low. MgO's was about 3 eV too low, and that of an oxide of Al and Ti 1.5 eV too high. So a change in the barrier for electrons between insulators was no better than predicting none.", "caveats": ["By our own rule, a cell is partly crystallised if its cations' strongest Bragg peak is over half a perfect crystal's. Glassy ones have 0.15 to 0.4 of it, and some lie between.", "The hybrid's gaps of these glasses can miss those of real films by about 2 eV either way. Silica's is 9.9 eV against a measured 8.9 (Afanas'ev and Stesmans, 2000), and MgO's barriers on GaN are 2.3 eV for holes and 0.1 for electrons, against a measured 1.2 and 2.8 (Supardan and colleagues, 2019)."], "percent_of_stacks_with_a_gap": 100.0, "channel_gap_ev": 3.137, "values": {"electron_barrier_ev": 2.699, "hole_barrier_ev": 2.598, "insulator_gap_ev": 8.434, "density_g_cm3": 2.598, "optical_permittivity": 2.465}, "standard_errors_of_sampling": {"electron_barrier_ev": 0.173, "hole_barrier_ev": 0.191, "insulator_gap_ev": 0.091, "density_g_cm3": 0.034, "optical_permittivity": 0.027}, "partly_crystallised_but_counted_with_the_rest": {"stacks": "0 of 10", "cells_of_the_glass": "0 of 6"}, "definitions": "The barrier for holes is the channel's valence edge less the insulator's, and that for electrons is the insulator's conduction edge less the channel's. By our own rule, the glass's valence edge passes over one filled level for every 20 anions, which in oxides usually puts it 0.2 to 0.7 eV under the highest, and with nitrogen can put it further. Its conduction edge passes over up to as many empty levels that are spread over fewer than ten atoms.", "run_times": ["r²SCAN and HSE06 on the channel's crystal in our DFT code (8 atoms): 8 s on 16 vCPUs (Intel Xeon).", "melt, quench and vibrations of the glass with PET-MAD, 6 runs (125 atoms): 1,165 to 4,901 s each on 4 vCPUs (AMD EPYC, Intel Xeon).", "r²SCAN relaxation of the glass in our DFT code, 6 runs (125 atoms): 415 to 744 s each on 16 vCPUs (AMD EPYC, Intel Xeon).", "levels of the glass in our DFT code, once with HSE06 and twice with dielectric-dependent PBE0, 6 runs (125 atoms): 225 to 675 s each on 16 vCPUs (AMD EPYC, Intel Xeon).", "melt and quench of the insulator on the channel with PET-MAD, 10 runs (295 atoms): 1,354 to 3,001 s each on 16 vCPUs (AMD EPYC, Intel Xeon).", "r²SCAN relaxation of the stack in our DFT code, 10 runs (391 atoms): 212 to 540 s each on 16 vCPUs (Intel Xeon)."]}